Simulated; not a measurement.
{"formula": "Ta0.722Cr0.278Si2", "space_group": "P6_222", "property": "random alloy", "of": {"alloy": "Ta1-xCrxSi2", "x": 0.278}, "method": {"name": "r²SCAN on a special quasirandom cell of 54 atoms, at 0 K and without the entropy of mixing", "program": "The DFT code, and icet 4.0 for the arrangement", "known_error": "We have no test on such alloys, and in our tests on eight alloys of two metals, the mixing energy missed the measured or fitted one by 17 meV per atom on average, and by 48 in Cu–Au."}, "notes": ["In our tests on metals, r²SCAN made strong magnets' moments 14% too large on average, and gave moments to many that have no magnetic order, which can also shift a mixing energy.", "The distances are means over each shared site's 10 nearest atoms.", "Our list of phases has no other structure of this formula, so none was compared.", "r²SCAN puts the magnetic metals Cr, Fe and Co too low in energy beside many of their compounds, so one that has been made can seem unstable, most of all where that element is among its competing phases. In our tests, the formation energies of CoSb, Co₂P, Zr₂Co, HfCo₂, FeGe, FeSi and Cr₃Si lay about 0.1 to 0.2 eV per atom above measured ones, but those of Pt's alloys with Cr or Fe (CrPt₃, FePt, FePt₃ and Fe₃Pt) lay about as far below."], "caution": "Some of these results are doubtful; see the notes after them.", "values": {"mixing_energy_meV_per_atom": 51.6, "interaction_parameter_eV_per_shared_site": 0.771, "formation_energy_eV_per_atom": -0.349, "net_spin_moment_μB_per_atom": 0.01, "mean_sizes_of_spin_moments_in_atomic_spheres_μB": {"Cr": 0.93}, "density_g_per_cm3": 8.1, "volume_Å3_per_atom": 13.76, "volume_above_vegards_law_percent": 1.3, "mean_nearest_neighbour_distances_Å": {"Ta–Si": 2.67, "Cr–Si": 2.61}}, "structure": {"cell": {"a": 4.691, "c": 6.495}, "sites": [[{"Ta": 0.722, "Cr": 0.278}, "3c", 0.5, 0, 0], ["Si", "6i", 0.16, 0.32, 0]], "relaxed_in": "r²SCAN", "starting_structure": "one between the relaxed TaSi2 and CrSi2, both begun in the structure of TaSi2, which is a calculated one from the Materials Project"}, "ground_state": {"method": "r²SCAN", "program": "dft", "energy_above_hull_meV_per_atom": 57}, "notes_on_the_results": {"notes": ["The cell has no gap in r²SCAN, so HSE06 wasn't run.", "Among measured and predicted phases the hull is of TaSi2 (P6_422) and CrSi2 (I4/mmm), and lies 5 meV per atom below the end members in this structure, from which the mixing energy is taken.", "The mixing energy takes the end members on the cell's own k-points, and would be 51.7 meV per atom with them on their usual meshes. In our tests on small cells of metals, the k-points left errors of up to 4 meV per atom in the mixing energy.", "Neither end member was found to have moments, and the cell was started with parallel spins on Ta. Another cell, which was started without spin, gave a mixing energy of 52.8 meV per atom, at x = 0.278. No other start was tried, so a lower state may exist.", "Of its spins, 2 of the 4 on Cr ended against the net moment, and none had turned over.", "The structure is the supercell's average, in TaSi2's symmetry, and the atoms lie up to 0.12 Å from its sites. A learned potential took the relaxation's first steps, and DFT finished it.", "The formation energy is relative to antiferromagnetic bcc Cr, bcc Ta and diamond Si.", "The CrSi₂ on the hull lies 21 meV per atom below a measured form, which is in space group P6_422 (COD 1532201)."]}, "run_times": {"this_property": ["r²SCAN single point, 10 runs (9 atoms): from 5 s (384 k-points, light settings) to 14 s (648 k-points) on 4 vCPUs (AMD EPYC), summing to 90 s.", "r²SCAN single point, 4 runs: from 13 s (9 atoms, 756 k-points) to 5.6 min (54 atoms, 108 k-points, spin-polarised) on 16 vCPUs (AMD EPYC), summing to 8.5 min.", "r²SCAN relaxation, 2 runs (9 atoms, 5 steps): 9 s (245 k-points) and 11 s (384 k-points) on 4 vCPUs (AMD EPYC).", "r²SCAN relaxation, 2 runs (54 atoms, 60 k-points, 5 steps): 1.7 min and 7.1 min (spin-polarised) on 16 vCPUs (AMD EPYC).", "r²SCAN single point with band energies, 4 runs (9 atoms): from 6 s (245 k-points, bands at 20 k-points) to 15 s (384 k-points, bands at 152 k-points) on 4 vCPUs (AMD EPYC), summing to 39 s.", "r²SCAN single point with density of states (9 atoms, 180 k-points, 1,440-point k-mesh for the density of states): 8 s on 4 vCPUs (AMD EPYC).", "r²SCAN+SOC single point with density of states (9 atoms, 180 k-points, 1,440-point k-mesh for the density of states): 11 s on 16 vCPUs (AMD EPYC).", "The learned potential PET-OMat, first guess at the structure, which DFT may not use (9 atoms): 8 s on 4 vCPUs (Intel Xeon).", "The learned potential PET-OMat, relaxations of the shaken end members, with the choice of their supercell (54 atoms): 13 s on 4 vCPUs (Intel Xeon).", "icet and the learned potential PET-OMat, search for a special quasirandom structure, and its relaxation to start DFT from (54 atoms): 42 s on 4 vCPUs (AMD EPYC).", "Together these used 4.9 vCPU-hours.", "Of these, the runs added for a random alloy's supercell (methods run: r²SCAN, a learned potential) used 4.9 vCPU-hours.", "A calculation may also rest on runs that weren't added for it.", "Its runs, timed or not, include those on its pure end members."]}}